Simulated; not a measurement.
{"formula": "Hf2Zr4Ti", "space_group": "C2/m", "property": "magnetic moments under pressure", "method": {"name": "r²SCAN, from cells of slightly less and more volume with the shape and atoms relaxed, at 0 K", "program": "dft", "known_error": "In our tests of r²SCAN on three strongly magnetic metals, the net moment's fall with pressure was within 12% of the measured one in two of them, but three times too small in YFe₂, and in 29 crystals whose d ln m/d ln V was 1 or more, another meta-GGA found no magnetic order in half, and typically differed by a factor of two in the rest."}, "notes": ["The values leave out spin–orbit coupling.", "The remaining notes are on the crystal's structure and ground state.", "r²SCAN can give a metal moments that are too large, or that the real one lacks, and can choose the wrong order."], "structure": {"cell": {"a": 10.513, "b": 3.19, "c": 9.325, "beta": 94.68}, "sites": [["Hf", "4i", 0.1425, 0, 0.5666], ["Zr", "4i", 0.2928, 0, 0.1399], ["Zr", "4i", 0.4289, 0, 0.7219], ["Ti", "2a", 0, 0, 0]], "relaxed_in": "r²SCAN", "starting_structure": "a calculated one from the Alexandria database"}, "values": {"log_moment_slope_with_log_volume": 6.52, "hydrostatic_bulk_modulus_GPa": 91.3}, "ground_state": {"method": "r²SCAN", "program": "dft", "energy_above_hull_meV_per_atom": 117, "magnetic_order": "antiferromagnetic"}, "notes_on_the_results": {"notes": ["With 2% less and more volume (steps of 0.02 in ln V), and the shape and atoms relaxed, in the same magnetic order, the pressure changes by +1.88 and −1.77 GPa, which is a bulk modulus of 91.3 GPa. Each 1% of volume changes a by 0.34%, b by 0.39% and c by 0.27%, and the angles too.", "The integral of the spin density's size, which is 0.22 μB per atom, changes by −13.32% when squeezed and by +12.75% when stretched, so d ln m/d ln V is 6.52."]}, "run_times": {"this_property": ["r²SCAN relaxation in a fixed cell, 9 runs (14 atoms, 315 k-points, spin-polarised): from 2.1 min (2 steps) to 6.2 min (4 steps) on 16 vCPUs (Intel Xeon), summing to 32 min."]}}